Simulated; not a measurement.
{"formula": "Na2SmBiSe4", "space_group": "P2/m", "property": "relaxed structure and formation energy", "method": {"name": "r²SCAN+rVV10", "program": "Our DFT code, and our DFT code for spin–orbit coupling"}, "notes": ["A learned potential took the relaxation's first steps, and DFT finished it. No distortion of lower symmetry was looked for, except any that an order of spins or orbitals brings, so the crystal may be unstable against one.", "The values with spin–orbit coupling rest on a further run, with no atom moved. All the others leave it out. In our tests on four compounds of Pb, formation energies lay 0.12 eV per atom below measured enthalpies on average without the coupling, and 0.03 below with it.", "The hull is built from a list of measured and predicted phases of these elements, in the same method. Most of those were relaxed by a learned potential and then loosely by DFT, which in a few left the potential's cell as it was.", "A label such as Na1 counts that element's sites, in the structure's order.", "Our list of phases has no other structure of this formula, so none was compared.", "Sm is calculated as trivalent, with its 4f electrons held in the core, so their moment and levels are left out. Its PAW file is pslibrary's, regenerated with an added f projector that was set by agreement with VASP.", "Without spin–orbit coupling, the gap in r²SCAN+rVV10 of a compound of Pb, Bi or Po can be far wider than the real one, as it is in PbTe and Bi₂Te₃.", "With spin–orbit coupling a gap in r²SCAN+rVV10 is usually too narrow, so it needn't be nearer the real one than the gap without."], "values": {"formation_energy_eV_per_atom": -1.414, "energy_above_hull_meV_per_atom": 2, "band_gap_eV": 1.98, "gap_is_direct": false, "least_direct_gap_eV": 2.18, "density_g_per_cm3": 5.7, "volume_Å3_per_atom": 26.28, "magnetic_order_without_4f_moments": "none", "formation_energy_with_spin_orbit_eV_per_atom": -1.375, "band_gap_with_spin_orbit_eV": 1.53, "least_direct_gap_with_spin_orbit_eV": 1.7, "dimensions_of_bonding": 3, "is_polar": false, "nearest_neighbours_Å": {"Sm–Se": 2.92, "Bi–Se": 2.94, "Na–Se": 3.0}, "neighbours": {"Na1": "6 Se (4 at 3.00 and 2 at 3.02 Å) [NaSe₆ octahedron]", "Na2": "6 Se at 3.02 Å [NaSe₆ octahedron]", "Sm": "6 Se (4 at 2.92 and 2 at 2.93 Å) [SmSe₆ octahedron]", "Bi": "6 Se at 2.94 Å [BiSe₆ octahedron]", "Se1": "2 Sm at 2.92 Å, 1 Bi at 2.94 Å and 3 Na at 3.02 Å", "Se2": "1 Sm at 2.93 Å, 2 Bi at 2.94 Å and 3 Na (2 at 3.00 and 1 at 3.02 Å)"}, "lowest_mixture_of_other_formulas": [{"formula": "NaBiSe2", "space_group": "R-3m", "share_of_atoms": 0.5, "formation_energy_eV_per_atom": -0.859, "structure_is_from": "the Materials Project"}, {"formula": "NaSmSe2", "space_group": "R-3m", "share_of_atoms": 0.5, "formation_energy_eV_per_atom": -1.975, "structure_is_from": "the Materials Project"}], "energy_above_that_mixture_meV_per_atom": 2}, "structure": {"cell": {"a": 7.271, "b": 4.185, "c": 7.319, "beta": 109.28}, "sites": [["Na", "1a", 0, 0, 0], ["Na", "1e", 0.5, 0.5, 0], ["Sm", "1f", 0, 0.5, 0.5], ["Bi", "1g", 0.5, 0, 0.5], ["Se", "2m", 0.2448, 0, 0.7382], ["Se", "2n", 0.2513, 0.5, 0.259]], "relaxed_in": "r²SCAN+rVV10", "before_relaxation": {"source": "a calculated one from the Alexandria database", "space_group": "P2/m", "cell": {"a": 7.347, "b": 4.235, "c": 7.472, "beta": 109.17}, "sites": [["Na", "1a", 0, 0, 0], ["Na", "1e", 0.5, 0.5, 0], ["Sm", "1f", 0, 0.5, 0.5], ["Bi", "1g", 0.5, 0, 0.5], ["Se", "2m", 0.2436, 0, 0.7339], ["Se", "2n", 0.2522, 0.5, 0.2628]]}}, "notes_on_the_results": {"notes": ["Through its 6 Se, Na1 shares edges with 6 Na, 4 Sm and 2 Bi, and corners with 6 Bi. Through its 6 Se, Na2 shares edges with 6 Na, 2 Sm and 4 Bi, and corners with 6 Sm. Through its 6 Se, Sm shares edges with 6 Na, 2 Sm and 4 Bi, and corners with 6 Na. Through its 6 Se, Bi shares edges with 6 Na, 4 Sm and 2 Bi, and corners with 6 Na.", "The formation energy is relative to bcc Na, rhombohedral Sm (with weak antiferromagnetic 5d moments in r²SCAN+rVV10; another order or stacking of that metal may lie slightly lower), rhombohedral Bi and trigonal Se.", "Formation energies here have false steps from one lanthanide to the next. The energy above the hull mostly cancels these steps. These calculations overstate the lanthanides' contraction. In our r²SCAN tests against measured cells, insulators' volumes were typically 2% too large with Pr or Nd and 1 to 2% too small with Dy to Tm, against 0.5% too large with Y, La or Lu. Sm's empty 4f level may really lie below the conduction band, and narrow the gap.", "No moments survive from a start with parallel spins.", "The band gap is indirect, from the zone-boundary point k = (0, 0.5, 0) to the zone-boundary point k = (0.5, 0, 0). The least direct gap lies at the zone-boundary point k = (0.5, 0, 0). Here k is in the reciprocal axes of the conventional cell.", "The earlier builds can't add it with PAW files that hold 4f electrons in the core. The two runs' gaps are 1.53 eV with the coupling and 1.98 eV without it, and the gap that is given adds that change to the ground state's own."], "on_the_method": {"known_error": "On compounds with a large volume per atom in our tests, it missed measured formation enthalpies by 0.06 eV per atom and volumes by 1.7% on average. Its competing phases and elements may have used any of our builds. Put on one zero, their energies agreed within 0.13 meV per atom in nine of ten, but about one magnetic run in fifty ended in another state."}}, "run_times": {"relaxation_and_ground_state": ["The learned potential PET-OMat, first guess at the structure, which DFT may not use (8 atoms): 14 s on 4 vCPUs (AMD EPYC).", "Our DFT code, r²SCAN+rVV10 single point, 2 runs (8 atoms): 20 s (48 k-points, spin-polarised) and 26 s (200 k-points) on 4 vCPUs (Intel Xeon).", "Our DFT code, r²SCAN+rVV10 relaxation (8 atoms, 48 k-points, 6 steps): 25 s on 4 vCPUs (Intel Xeon).", "Our DFT code, r²SCAN+rVV10 single point with band energies (8 atoms, 48 k-points, bands at 115 k-points): 13 s on 16 vCPUs (Intel Xeon).", "Our DFT code, r²SCAN+rVV10 single point with band energies (8 atoms, 48 k-points, bands at 61 k-points): 33 s on 4 vCPUs (Intel Xeon).", "Our DFT code, r²SCAN+rVV10 single point with band energies (8 atoms, 32 k-points, bands at 12 k-points): 20 s on 4 vCPUs (Intel Xeon).", "Our DFT code, r²SCAN+rVV10+SOC single point with band energies (8 atoms, 32 k-points, bands at 12 k-points, with a search for the band edges over many further k-points): 78 s on 4 vCPUs (Intel Xeon).", "Together these used 18 vCPU-minutes."]}}